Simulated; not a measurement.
{"formula": "NaEuPt2P2", "space_group": "P6_3/mmc", "property": "Mössbauer parameters", "of": {"nucleus": "151Eu"}, "method": {"name": "r²SCAN", "program": "dft", "known_error": "In our tests its isomer shifts missed 26 measured ones by 1.3 mm/s on average, of a range of 14."}, "notes": ["The parameters are for atoms at rest. Velocities are for the γ ray of 21.54 keV. The coupling is eQVzz, for the ground level's tabulated quadrupole moment Q of +903 mb (Stone, IAEA, INDC(NDS)-0833, 2021).", "The isomer shift is against EuF₃, from the density at the nucleus by a straight line that is fitted to the measured shifts of 26 sites. It spreads the shifts of Eu(II) about half as widely again as they are measured. For Eu(III) it has held only in oxides and a fluoride. Beside Cl and Br, r²SCAN left that ion partly divalent, and its shift 4 mm/s too low. We haven't compared this nucleus's calculated couplings with measured ones.", "Spin–orbit coupling is left out, which can move the gradients at and beside Eu and Pt. In our tests it moved some heavy elements' by next to nothing, and Bi's in Bi₂Se₃ by over half.", "The gradients are those of the magnetic state, whose order, uneven filling of the orbitals or slight distortion can give a site a gradient or an asymmetry that the structure's symmetry forbids.", "In a metal, Eu that is really trivalent or of intermediate valence can come out too nearly divalent, with a shift that is several mm/s too low.", "The remaining notes are on the crystal's structure and ground state.", "r²SCAN puts Eu's filled 4f levels too high, which narrows the gap of a compound of divalent Eu or closes it, and its volume can be 5% too small. It also binds trivalent Eu too weakly, by about 0.6 eV for each Eu atom beyond its usual error, in our test against measurement.", "r²SCAN can choose the wrong magnetic order in a metal."], "caution": "The crystal's structure or ground state is in some doubt; see the notes after the results.", "structure": {"cell": {"a": 4.018, "c": 17.441}, "sites": [["Na", "2a", 0, 0, 0], ["Eu", "2b", 0, 0, 0.25], ["Pt", "4f", "1/3", "2/3", 0.1235], ["P", "4f", "1/3", "2/3", 0.631]], "relaxed_in": "r²SCAN", "starting_structure": "a calculated one, made by putting other elements into a structure from the Materials Project or the Crystallography Open Database and relaxing it with the learned potential PET-OMat"}, "values": {"sites": {"Eu": {"isomer_shift_mm_per_s": -7.7, "quadrupole_coupling_mm_per_s": -3.12, "Vzz_1e21_V_per_m2": -2.49, "asymmetry": 0, "Vzz_axis": "along c"}}}, "ground_state": {"method": "r²SCAN", "program": "dft", "energy_above_hull_meV_per_atom": 64, "magnetic_order": "ferromagnetic", "kind_of_order_is_decided_in_this_method": false}, "notes_on_the_results": {"notes": ["No hyperfine field is given, since in our tests at Eu and Gd its contact part was 3 to 8 times the whole measured field.", "The remaining notes are on the crystal's structure and ground state.", "The magnetic order is undecided, since the lowest states are too close to rank with confidence."]}, "run_times": {"this_property": ["r²SCAN single point with electric field gradients, 2 runs (12 atoms, spin-polarised): 26 s (432 k-points) and 72 s (1,024 k-points) on 16 vCPUs (Intel Xeon)."]}}